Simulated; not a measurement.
{"formula": "Co3(BO3)(PO4)", "space_group": "Cm", "property": "magnetic ground state among collinear orders", "method": {"name": "r²SCAN+U (U = 2.3 eV on Co)", "program": "dft", "known_error": "On oxides and halides with a U in our tests, it told rightly whether a magnet has a net moment or is an antiferromagnet in 158 of 184, missed measured ordered moments by 0.3 μB on average, and gave an order to 10 of 11 that really have none. Its competing phases and elements may have used one too. Put on one zero, their energies agreed within 0.13 meV per atom in nine of ten, but about one magnetic run in fifty ended in another state."}, "notes": ["The moments are spins alone, and a site's is that within a sphere whose radius is about 0.4 of its atom's shortest bond.", "A label such as Co1 counts that element's sites, in the structure's order.", "In our tests on oxides, the gap in r²SCAN with a U missed measured ones by 0.5 eV on average, and was about as often too wide as too narrow."], "caution": "Some of these results are doubtful; see the notes after them.", "structure": {"cell": {"a": 9.823, "b": 12.694, "c": 4.899, "beta": 119.7}, "sites": [["Co", "4b", 0, 0.1106, 0], ["Co", "4b", 0.0176, 0.3578, 0.0544], ["Co", "4b", 0.1921, 0.2457, 0.693], ["B", "4b", 0.3593, 0.2829, 0.3561], ["P", "2a", 0.1898, 0, 0.693], ["P", "2a", 0.6527, 0, 0.7145], ["O", "2a", 0.044, 0, 0.7344], ["O", "2a", 0.1403, 0, 0.3417], ["O", "2a", 0.5669, 0, 0.9072], ["O", "2a", 0.8315, 0, 0.9358], ["O", "4b", 0.1061, 0.4002, 0.5111], ["O", "4b", 0.209, 0.2797, 0.1096], ["O", "4b", 0.2864, 0.0997, 0.8502], ["O", "4b", 0.3888, 0.2781, 0.6622], ["O", "4b", 0.4845, 0.2858, 0.3001]], "relaxed_in": "r²SCAN+U (U = 2.3 eV on Co)", "starting_structure": "a measured one from the Crystallography Open Database"}, "values": {"magnetic_order": "antiferromagnetic", "kind_of_order_is_decided_in_this_method": true, "net_moment_μB_per_formula_unit": 0.0, "site_moments_μB": {"Co1": [2.6, -2.6], "Co2": [2.6, -2.6], "Co3": [2.56, -2.56], "O5": [0.06, -0.06], "O7": [0.05, -0.05]}, "list_of_orders": [{"order": "the ground state's order (spins opposed in all of the Co1–Co1 pairs at 2.81 Å, none of the Co2–Co3 pairs at 3.07 Å, all of the Co1–Co2 pairs at 3.15 Å and all of the Co2–Co3 pairs at 3.33 Å)", "energy_meV_per_magnetic_atom": -7.3}, {"order": "spins opposed in none of the Co1–Co1 pairs at 2.81 Å, none of the Co2–Co3 pairs at 3.07 Å, all of the Co1–Co2 pairs at 3.15 Å and all of the Co2–Co3 pairs at 3.33 Å", "energy_meV_per_magnetic_atom": -6.4}, {"order": "spins opposed in all of the Co1–Co1 pairs at 2.81 Å, half of the Co2–Co3 pairs at 3.07 Å, all of the Co1–Co2 pairs at 3.15 Å and all of the Co2–Co3 pairs at 3.33 Å", "energy_meV_per_magnetic_atom": -5.5}, {"order": "parallel spins", "energy_meV_per_magnetic_atom": 0}]}, "ground_state": {"method": "r²SCAN+U", "program": "dft", "energy_above_hull_meV_per_atom": 5}, "notes_on_the_results": {"notes": ["By their coarse meshes of k-points, the list's energies can be several meV off.", "Spins are opposed in all of the Co1–Co1 pairs at 2.81 Å and in none of the Co2–Co3 pairs at 3.07 Å.", "This is the lowest state found from 43 collinear starts. The list's distances and energies, per Co, are from rougher runs with fewer k-points, on the structure relaxed from parallel spins. With the full k-points, and relaxed only where that promised a gain, this state lies 7.3 meV per Co below parallel spins. Relaxing this order promised next to no gain, so its structure is the one to which the parallel start relaxed. The list leaves out further states, from −5.3 up.", "The electrons with a U may settle in several states, and this is the lowest that a search found in this cell."]}}